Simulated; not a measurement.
{"formula": "La3TaO7", "space_group": "Cmcm", "property": "infrared spectrum", "method": {"name": "r²SCAN, from the harmonic vibrations at Γ and the Born charges", "program": "dft", "known_error": "In our tests of r²SCAN on 200 measured infrared and Raman lines of 41 crystals, half of the frequencies were within 1.6% and nine in ten within 7%, soft ones worst, but no intensity was compared with a measurement."}, "notes": ["By symmetry, the optical modes are 8Ag + 8B1g + 4B2g + 7B3g, seen in Raman spectra alone; 10B1u + 11B2u + 9B3u, seen in infrared spectra alone; and 6Au, seen in neither.", "Only a few kinds of bond are examined in naming a mode's motion, so it may also stretch others.", "The lines are at their harmonic, transverse frequencies, and a negative one is imaginary. Stability away from Γ wasn't calculated. Intensities are areas, averaged over directions and for a mole of the formula as it's written. A relative one has the largest as 100, and is null where symmetry forbids the line. Brackets give the direction of the field that is absorbed. Only the main shares of the kinetic energy are given.", "The values leave out spin–orbit coupling.", "The remaining notes are on the crystal's structure and ground state.", "A crystal with this formula and space group has been made, but this one began from another, predicted structure, and needn't have the same arrangement of atoms.", "In a wide-gap oxide of Ti, V, Nb, Ta, Mo or W, the gap in r²SCAN is typically 0 to 15% below the measured edge of absorption, by our tests."], "caution": "Some of these results are doubtful; see the notes after them.", "values": {"infrared_active_lines": 30, "strongest_line_cm-1": 241, "its_intensity_km_per_mol": 2291, "total_intensity_km_per_mol": 13216, "highest_polar_longitudinal_frequency_cm-1": 650, "lines": [{"frequency_cm-1": -11, "symmetry": "Au", "relative_intensity": null, "raman_active": false, "kinetic_energy": "La 90%"}, {"frequency_cm-1": 31, "symmetry": "B3u (∥ a)", "relative_intensity": 12, "raman_active": false, "kinetic_energy": "La 83%"}, {"frequency_cm-1": 64, "symmetry": "B1u (∥ c)", "relative_intensity": 8, "raman_active": false, "kinetic_energy": "Ta 72%, La 24%"}, {"frequency_cm-1": 75, "symmetry": "B1g", "relative_intensity": null, "raman_active": true, "kinetic_energy": "La 94%"}, {"frequency_cm-1": 80, "symmetry": "B2u (∥ b)", "relative_intensity": 0, "raman_active": false, "kinetic_energy": "La 63%, Ta 26%"}, {"frequency_cm-1": 83, "symmetry": "Au", "relative_intensity": null, "raman_active": false, "kinetic_energy": "La 86%"}, {"frequency_cm-1": 93, "symmetry": "B3u (∥ a)", "relative_intensity": 30, "raman_active": false, "kinetic_energy": "La 75%, O 23%"}, {"frequency_cm-1": 102, "symmetry": "B1u (∥ c)", "relative_intensity": 1, "raman_active": false, "kinetic_energy": "La 83%"}, {"frequency_cm-1": 118, "symmetry": "Ag", "relative_intensity": null, "raman_active": true, "kinetic_energy": "La 97%"}, {"frequency_cm-1": 122, "symmetry": "B1g", "relative_intensity": null, "raman_active": true, "kinetic_energy": "La 87%"}, {"frequency_cm-1": 127, "symmetry": "Au", "relative_intensity": null, "raman_active": false, "kinetic_energy": "Ta 60%, O 28%"}, {"frequency_cm-1": 127, "symmetry": "B1u (∥ c)", "relative_intensity": 0, "raman_active": false, "kinetic_energy": "La 81%"}, {"frequency_cm-1": 133, "symmetry": "B3u (∥ a)", "relative_intensity": 5, "raman_active": false, "kinetic_energy": "La 53%, Ta 36%"}, {"frequency_cm-1": 135, "symmetry": "B2g", "relative_intensity": null, "raman_active": true, "kinetic_energy": "O 78%, La 22%"}, {"frequency_cm-1": 142, "symmetry": "B1u (∥ c)", "relative_intensity": 0, "raman_active": false, "kinetic_energy": "Ta 49%, La 30%, O 22%"}, {"frequency_cm-1": 157, "symmetry": "B2u (∥ b)", "relative_intensity": 35, "raman_active": false, "kinetic_energy": "La 61%, O 29%"}, {"frequency_cm-1": 166, "symmetry": "B1g", "relative_intensity": null, "raman_active": true, "kinetic_energy": "O 88%"}, {"frequency_cm-1": 174, "symmetry": "B2g", "relative_intensity": null, "raman_active": true, "kinetic_energy": "La 77%, O 23%"}, {"frequency_cm-1": 180, "symmetry": "B2u (∥ b)", "relative_intensity": 0, "raman_active": false, "kinetic_energy": "O 55%, La 38%"}, {"frequency_cm-1": 181, "symmetry": "Ag", "relative_intensity": null, "raman_active": true, "kinetic_energy": "La 84%, O 16%"}, {"frequency_cm-1": 185, "symmetry": "B3g", "relative_intensity": null, "raman_active": true, "kinetic_energy": "La 97%"}, {"frequency_cm-1": 189, "symmetry": "B2u (∥ b)", "relative_intensity": 0, "raman_active": false, "kinetic_energy": "La 65%, Ta 25%"}, {"frequency_cm-1": 199, "symmetry": "B1u (∥ c)", "relative_intensity": 48, "raman_active": false, "kinetic_energy": "O 79%"}, {"frequency_cm-1": 210, "symmetry": "B2u (∥ b)", "relative_intensity": 6, "raman_active": false, "kinetic_energy": "Ta 61%, La 24%, O 15%"}, {"frequency_cm-1": 215, "symmetry": "B1g", "relative_intensity": null, "raman_active": true, "kinetic_energy": "O 98%"}, {"frequency_cm-1": 227, "symmetry": "Ag", "relative_intensity": null, "raman_active": true, "kinetic_energy": "O 98%"}, {"frequency_cm-1": 241, "symmetry": "B1u (∥ c)", "relative_intensity": 100, "raman_active": false, "kinetic_energy": "O 81%"}, {"frequency_cm-1": 249, "symmetry": "B3u (∥ a)", "relative_intensity": 14, "raman_active": false, "kinetic_energy": "O 84%"}, {"frequency_cm-1": 250, "symmetry": "B2u (∥ b)", "relative_intensity": 4, "raman_active": false, "kinetic_energy": "La 55%, O 44%"}, {"frequency_cm-1": 263, "symmetry": "Au", "relative_intensity": null, "raman_active": false, "kinetic_energy": "O 73%, Ta 19%"}, {"frequency_cm-1": 266, "symmetry": "B1u (∥ c)", "relative_intensity": 5, "raman_active": false, "kinetic_energy": "O 98%"}, {"frequency_cm-1": 270, "symmetry": "B2u (∥ b)", "relative_intensity": 76, "raman_active": false, "kinetic_energy": "O 77%, La 21%"}, {"frequency_cm-1": 291, "symmetry": "B1u (∥ c)", "relative_intensity": 6, "raman_active": false, "kinetic_energy": "O 92%"}, {"frequency_cm-1": 295, "symmetry": "B3g", "relative_intensity": null, "raman_active": true, "kinetic_energy": "O 100%"}, {"frequency_cm-1": 298, "symmetry": "Ag", "relative_intensity": null, "raman_active": true, "kinetic_energy": "O 84%, La 16%"}, {"frequency_cm-1": 299, "symmetry": "B3u (∥ a)", "relative_intensity": 36, "raman_active": false, "kinetic_energy": "O 82%"}, {"frequency_cm-1": 300, "symmetry": "Au", "relative_intensity": null, "raman_active": false, "kinetic_energy": "O 83%"}, {"frequency_cm-1": 317, "symmetry": "B3u (∥ a)", "relative_intensity": 63, "raman_active": false, "kinetic_energy": "O 84%"}, {"frequency_cm-1": 320, "symmetry": "B2u (∥ b)", "relative_intensity": 29, "raman_active": false, "kinetic_energy": "O 58%, Ta 34%"}, {"frequency_cm-1": 346, "symmetry": "B3g", "relative_intensity": null, "raman_active": true, "kinetic_energy": "O 100%"}, {"frequency_cm-1": 353, "symmetry": "B3g", "relative_intensity": null, "raman_active": true, "kinetic_energy": "O 100%"}, {"frequency_cm-1": 353, "symmetry": "B2g", "relative_intensity": null, "raman_active": true, "kinetic_energy": "O 100%"}, {"frequency_cm-1": 364, "symmetry": "B1g", "relative_intensity": null, "raman_active": true, "kinetic_energy": "O 96%"}, {"frequency_cm-1": 367, "symmetry": "Ag", "relative_intensity": null, "raman_active": true, "kinetic_energy": "O 100%"}, {"frequency_cm-1": 379, "symmetry": "B2u (∥ b)", "relative_intensity": 15, "raman_active": false, "kinetic_energy": "O 95%"}, {"frequency_cm-1": 401, "symmetry": "B3u (∥ a)", "relative_intensity": 4, "raman_active": false, "kinetic_energy": "O 89%"}, {"frequency_cm-1": 406, "symmetry": "Ag", "relative_intensity": null, "raman_active": true, "kinetic_energy": "O 100%"}, {"frequency_cm-1": 422, "symmetry": "B1g", "relative_intensity": null, "raman_active": true, "kinetic_energy": "O 100%"}, {"frequency_cm-1": 424, "symmetry": "B2u (∥ b)", "relative_intensity": 10, "raman_active": false, "kinetic_energy": "O 96%"}, {"frequency_cm-1": 426, "symmetry": "B1u (∥ c)", "relative_intensity": 12, "raman_active": false, "kinetic_energy": "O 95%", "motion": "stretches Ta–O"}, {"frequency_cm-1": 443, "symmetry": "B3u (∥ a)", "relative_intensity": 11, "raman_active": false, "kinetic_energy": "O 100%"}, {"frequency_cm-1": 447, "symmetry": "B1g", "relative_intensity": null, "raman_active": true, "kinetic_energy": "O 100%"}, {"frequency_cm-1": 457, "symmetry": "B3g", "relative_intensity": null, "raman_active": true, "kinetic_energy": "O 98%"}, {"frequency_cm-1": 479, "symmetry": "Au", "relative_intensity": null, "raman_active": false, "kinetic_energy": "O 98%", "motion": "stretches Ta–O"}, {"frequency_cm-1": 504, "symmetry": "Ag", "relative_intensity": null, "raman_active": true, "kinetic_energy": "O 100%"}, {"frequency_cm-1": 533, "symmetry": "B2u (∥ b)", "relative_intensity": 17, "raman_active": false, "kinetic_energy": "O 95%"}, {"frequency_cm-1": 543, "symmetry": "B3u (∥ a)", "relative_intensity": 15, "raman_active": false, "kinetic_energy": "O 100%"}, {"frequency_cm-1": 546, "symmetry": "B2g", "relative_intensity": null, "raman_active": true, "kinetic_energy": "O 100%", "motion": "stretches Ta–O"}, {"frequency_cm-1": 566, "symmetry": "B1u (∥ c)", "relative_intensity": 13, "raman_active": false, "kinetic_energy": "O 100%", "motion": "stretches Ta–O"}, {"frequency_cm-1": 584, "symmetry": "B3g", "relative_intensity": null, "raman_active": true, "kinetic_energy": "O 100%", "motion": "stretches Ta–O"}, {"frequency_cm-1": 632, "symmetry": "B1g", "relative_intensity": null, "raman_active": true, "kinetic_energy": "O 100%", "motion": "stretches Ta–O"}, {"frequency_cm-1": 725, "symmetry": "Ag", "relative_intensity": null, "raman_active": true, "kinetic_energy": "O 100%", "motion": "stretches Ta–O"}, {"frequency_cm-1": 815, "symmetry": "B3g", "relative_intensity": null, "raman_active": true, "kinetic_energy": "O 100%", "motion": "stretches Ta–O"}]}, "structure": {"cell": {"a": 7.731, "b": 11.073, "c": 7.825}, "sites": [["La", "4a", 0, 0, 0], ["La", "8g", 0.2345, 0.2661, 0.25], ["Ta", "4b", 0, 0.5, 0], ["O", "4c", 0, 0.1333, 0.25], ["O", "4c", 0, 0.4513, 0.25], ["O", "4c", 0, 0.8715, 0.25], ["O", "16h", 0.1884, 0.3789, 0.5264]], "relaxed_in": "r²SCAN", "starting_structure": "a guess, made by putting other elements into another crystal's structure, and relaxing or resizing it with learned potentials"}, "ground_state": {"method": "r²SCAN", "program": "dft", "energy_above_hull_meV_per_atom": 6, "magnetic_order": "none"}, "notes_on_the_results": {"notes": ["The Born charges, as means over directions and each element's atoms, are 4.19 for La, 7.03 for Ta and −2.80 for O. A line's dipole needn't follow from the mean Born charges, since their principal values run from −5.11 to −1.56 for O.", "The lowest vibration at Γ, at 11i cm⁻¹, is too near zero to tell whether the crystal would distort.", "The remaining notes are on the crystal's structure and ground state.", "The crystal lies 6 meV per atom above another structure of this formula, one from the Materials Project in space group Cmcm too but with its atoms arranged differently."]}, "run_times": {"this_property": ["r²SCAN DFPT Γ-point phonons, permittivity and Born charges with their ground state (22 atoms, 36 k-points, further k-points of its own for the field's response): 59 s on 16 vCPUs (AMD EPYC).", "r²SCAN DFPT Γ-point phonons with their ground state (22 atoms, 128 k-points): 2.1 min on 16 vCPUs (AMD EPYC).", "Together these used 49 vCPU-minutes."]}}